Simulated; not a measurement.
{"formula": "Ca2InGa2", "space_group": "Cmmm", "property": "relaxed structure and formation energy", "method": {"name": "r²SCAN", "program": "dft", "known_error": "On alloys and other crystals with few anions or none in our tests, it missed measured formation enthalpies by 0.05 eV per atom and volumes by 1.5% on average. Its competing phases and elements may have used any of our builds. Put on one zero, their energies agreed within 0.13 meV per atom in nine of ten, but about one magnetic run in fifty ended in another state."}, "notes": ["A learned potential took the relaxation's first steps, and DFT finished it. No distortion of lower symmetry was looked for, except any that an order of spins or orbitals brings, so the crystal may be unstable against one.", "The hull is built from a list of measured and predicted phases of these elements, in the same method. Most of those were relaxed by a learned potential and then loosely by DFT, which in a few left the potential's cell as it was.", "The states at the Fermi level are averaged over about 0.1 eV.", "The formation energy is relative to fcc Ca, tetragonal In and α-Ga.", "Our list of phases has no other structure of this formula, so none was compared."], "structure": {"cell": {"a": 4.304, "b": 14.963, "c": 3.785}, "sites": [["Ca", "4i", 0, 0.1224, 0], ["In", "2c", 0.5, 0, 0.5], ["Ga", "4j", 0, 0.2943, 0.5]], "relaxed_in": "r²SCAN", "before_relaxation": {"source": "a calculated one from the Alexandria database", "space_group": "Cmmm", "cell": {"a": 4.303, "b": 14.912, "c": 3.916}, "sites": [["Ca", "4i", 0, 0.1244, 0], ["In", "2c", 0.5, 0, 0.5], ["Ga", "4j", 0, 0.2957, 0.5]]}}, "values": {"formation_energy_eV_per_atom": -0.525, "energy_above_hull_meV_per_atom": 70, "cohesive_energy_eV_per_atom": 2.97, "band_gap_eV": 0.0, "states_at_fermi_level_per_eV_per_atom": 0.41, "unenhanced_sommerfeld_coefficient_mJ_per_K2_per_mol_of_atoms": 0.96, "density_g_per_cm3": 4.56, "volume_Å3_per_atom": 24.37, "magnetic_order": "none", "dimensions_of_bonding": 3, "is_polar": false, "nearest_neighbours_Å": {"Ga–Ga": 2.53, "In–Ga": 3.08, "Ca–Ga": 3.13}, "neighbours": {"Ca": "6 Ga (4 at 3.13 and 2 at 3.19 Å), 4 In at 3.40 Å and 3 Ca (1 at 3.66 and 2 at 3.78 Å)", "In": "2 Ga at 3.08 Å (180° apart) and 8 Ca at 3.40 Å", "Ga": "2 Ga at 2.53 Å (117° apart), 1 In at 3.08 Å and 6 Ca (4 at 3.13 and 2 at 3.19 Å)"}, "shortest_distances_of_other_pairs_Å": {"In–In": 3.78}, "lowest_mixture_of_other_formulas": [{"formula": "CaGa2", "space_group": "P6_3/mmc", "share_of_atoms": 0.6, "formation_energy_eV_per_atom": -0.601, "structure_is_from": "the Materials Project"}, {"formula": "CaIn", "space_group": "I4/mmm", "share_of_atoms": 0.4, "formation_energy_eV_per_atom": -0.586, "structure_is_from": "the Materials Project"}], "energy_above_that_mixture_meV_per_atom": 70}, "notes_on_the_results": {"notes": ["No moments survive from a start with parallel spins."]}, "run_times": {"relaxation_and_ground_state": ["The learned potential PET-MAD, first guess at the structure, which DFT may not use (5 atoms): 9 s on 4 vCPUs (Intel Xeon).", "r²SCAN single point, 4 runs (5 atoms): from 7 s (256 k-points, light settings) to 14 s (792 k-points) on 4 vCPUs (Intel Xeon), summing to 40 s.", "r²SCAN relaxation (5 atoms, 320 k-points, 5 steps): 25 s on 4 vCPUs (Intel Xeon).", "r²SCAN relaxation (5 atoms, 792 k-points, 9 steps): 11 s on 16 vCPUs (Intel Xeon).", "r²SCAN single point with band energies (5 atoms, 384 k-points, bands at 310 k-points): 18 s on 4 vCPUs (Intel Xeon).", "Together these used 9.1 vCPU-minutes."]}}